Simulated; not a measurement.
{"formula": "Sc6GeTe3Se2", "space_group": "C2/m", "property": "plasma frequency and Fermi velocity", "method": {"name": "r²SCAN", "program": "The DFT code and BoltzTraP2 26.3.1", "known_error": "In our tests on 28 metals, its plasma frequencies missed the measured ones by 13% in the median and were mostly too high, most of all in the magnets Fe and FeSn, at 1.7 and 2.6 times the measured."}, "notes": ["BoltzTraP2 interpolated the bands from 582 irreducible k-points. The sums over the Fermi surface are at 300 K, without spin–orbit coupling. The plasma frequency is Drude's, unscreened. All electrons are taken to have one mean free path λ, which isn't calculated. Correlations that make electrons heavier are left out."], "values": {"plasma_frequency_eV": 3.24, "rms_fermi_velocity_1e5_m_per_s": 4.29, "resistivity_times_mean_free_path_1e-16_ohm_m2": 20.9, "lowest_plasma_frequency_eV": 2.37, "highest_plasma_frequency_eV": 3.62, "resistivity_times_mean_free_path_along_best_axis_1e-16_ohm_m2": 16.6, "resistivity_times_mean_free_path_along_worst_axis_1e-16_ohm_m2": 37.7}, "structure": {"cell": {"a": 6.925, "b": 11.98, "c": 7.049, "beta": 109.08}, "sites": [["Sc", "4i", 0.2498, 0, 0.7835], ["Sc", "8j", 0.2326, 0.1615, 0.2151], ["Ge", "2a", 0, 0, 0], ["Te", "2d", 0, 0.5, 0.5], ["Te", "4h", 0, 0.1693, 0.5], ["Se", "4g", 0, 0.3339, 0]], "relaxed_in": "r²SCAN", "starting_structure": "a calculated one from the Alexandria database"}, "ground_state": {"method": "r²SCAN", "program": "dft", "energy_above_hull_meV_per_atom": 14, "magnetic_order": "none"}, "notes_on_the_results": {"notes": ["The plasma frequency is 3.62 eV along b, 3.57 at 3° from a and 2.37 at 3° from the normal to the ab plane, with a root mean square of 3.24. On their own k-mesh, these sums have 0.50 states per eV and atom at the Fermi level.", "The resistivity times λ is 16.6 × 10⁻¹⁶ Ω m² along b, 17.5 at 2° from a and 37.7 at 2° from the normal to the ab plane, with a harmonic mean of 20.9."]}, "run_times": {"this_property": ["r²SCAN single point with band energies, 5 runs (12 atoms, 180 k-points): from 14 s (bands at 84 k-points) to 36 s (bands at 582 k-points) on 16 vCPUs (AMD EPYC), summing to 2.0 min.", "BoltzTraP2, band interpolation and Boltzmann transport, 3 runs (12 atoms): from 3 s (5 bands, 84 irreducible k-points) to 6 s (6 bands, 582 irreducible k-points) on 4 vCPUs (AMD EPYC), summing to 14 s.", "Together these used 33 vCPU-minutes."]}}